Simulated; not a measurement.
{"formula": "Sc2NiGa8", "space_group": "P4/mmm", "property": "orbital make-up of the electronic states", "method": {"name": "r²SCAN, with Löwdin's projections of the states", "program": "our DFT code", "known_error": "In our tests on 61 crystals, our DFT code and VASP agreed within 0.05 eV on a centre and 1 point on a share nine times in ten, but another choice of orbitals often changes a share by 10 to 60% of itself, and typically moves a centre by 0.1 eV, or by 0.3 for an early metal's d and 0.7 for a metal's p."}, "notes": ["Our DFT code projects the states on free atoms' orbitals, made orthogonal by Löwdin's method, and our own script averages over energy, so counts and shares are approximate.", "A shell's centre is the mean energy of the middle 80% of its filled states, over all its element's atoms, and its marks are the means around their 10% and 90% points. Its count includes its share of the bonds, so a formally empty shell has one too.", "Energies are from the Fermi level, and states are counted down to −12 eV, or −17 for Sc 3d, Ga 4s and Ga 4p. A shell may have gaps between its marks, so its centre is a mean and needn't be a level. Weight in a distant band can pull a mark far out, and the centre too.", "Densities of states are of both spins, and are converged to about 5%, except beside narrow peaks and in dips. Those at the Fermi level are averaged over about 0.1 eV, so beside a steep edge they take in its tail.", "The rest of the states lies in shells that aren't named, such as most elements' outer s, or in no orbital, as between the atoms. Most metals' empty p shells aren't projected on, so their neighbours' counts and shares take in part of that weight.", "The d shell of Sc is wide enough to take in part of the neighbours' states, so its weight in the filled states and at the Fermi level can be too high."], "values": {"filled_shells": {"Sc 3d": {"electrons_per_atom": 2.1, "centre_eV": -2.45, "lower_mark_eV": -6.5, "upper_mark_eV": -0.5}, "Ni 3d": {"electrons_per_atom": 8.9, "centre_eV": -2.76, "lower_mark_eV": -4.1, "upper_mark_eV": -1.6}, "Ga 4s": {"electrons_per_atom": 1.1, "centre_eV": -6.77, "lower_mark_eV": -10.3, "upper_mark_eV": -2.5}, "Ga 4p": {"electrons_per_atom": 2.1, "centre_eV": -4.07, "lower_mark_eV": -8.9, "upper_mark_eV": -1.1}}, "states_at_the_fermi_level_per_eV_per_atom": 0.29, "mean_states_per_eV_per_atom_in_ranges_from_the_fermi_level": {"−1.5 to 0 eV": 0.32, "−0.3 to 0 eV": 0.31, "0 to 0.3 eV": 0.35, "0 to 1.5 eV": 0.4}, "shares_at_the_fermi_level_percent": {"Ga 4p": 43, "Sc 3d": 26, "Ga 4s": 18, "Ni 3d": 10, "the rest": 4}, "states_at_the_fermi_level_per_eV_per_atom_of_its_element": {"Sc 3d": 0.41, "Ni 3d": 0.3, "Ga 4s": 0.072, "Ga 4p": 0.17}}, "structure": {"cell": {"a": 4.108, "c": 10.596}, "sites": [["Sc", "2g", 0, 0, 0.3109], ["Ni", "1a", 0, 0, 0], ["Ga", "2e", 0, 0.5, 0.5], ["Ga", "2h", 0.5, 0.5, 0.3048], ["Ga", "4i", 0, 0.5, 0.1237]], "relaxed_in": "r²SCAN", "starting_structure": "a calculated one from the Materials Project"}, "ground_state": {"method": "r²SCAN", "program": "our DFT code", "energy_above_hull_meV_per_atom": 0, "magnetic_order": "none"}, "notes_on_the_results": {"notes": ["Within 1.5 eV of the Fermi level the density of states, per eV and atom and averaged over about 0.1 eV, is highest (0.50) at the lower end of that range. Within 1.5 eV of the Fermi level it is lowest (0.28) at −0.50 eV."]}, "run_times": {"this_property": ["Our DFT code, r²SCAN single point with density of states (11 atoms, 324 k-points, 1,792-point k-mesh for the density of states): 19 s on 16 vCPUs (AMD EPYC)."]}}